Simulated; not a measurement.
{"formula": "CaBiBS4", "space_group": "C2/m", "property": "infrared spectrum", "method": {"name": "r²SCAN+rVV10, from the harmonic vibrations at Γ and the Born charges, with the response to a field in r²SCAN", "program": "dft", "known_error": "In our tests of r²SCAN on 200 measured infrared and Raman lines of 41 crystals, half of the frequencies were within 1.6% and nine in ten within 7%, soft ones worst, but no intensity was compared with a measurement."}, "notes": ["By symmetry, the optical modes are 13Ag + 8Bg, seen in Raman spectra alone; and 7Au + 11Bu, seen in infrared spectra alone.", "Only a few kinds of bond are examined in naming a mode's motion, so it may also stretch others.", "The lines are at their harmonic, transverse frequencies. Stability away from Γ wasn't calculated. Intensities are areas, averaged over directions and for a mole of the formula as it's written. A relative one has the largest as 100, and is null where symmetry forbids the line. Brackets give the direction of the field that is absorbed. Only the main shares of the kinetic energy are given.", "The values leave out spin–orbit coupling.", "The remaining notes are on the crystal's structure and ground state.", "With spin–orbit coupling a gap in r²SCAN+rVV10 is usually too narrow, so it needn't be nearer the real one than the gap without."], "caution": "The crystal's structure or ground state is in some doubt; see the notes after the results.", "structure": {"cell": {"a": 12.915, "b": 6.147, "c": 8.519, "beta": 107.36}, "sites": [["Ca", "4i", 0.186, 0, 0.1175], ["Bi", "4i", 0.4789, 0, 0.2543], ["B", "4i", 0.1045, 0, 0.6849], ["S", "4i", 0.0121, 0, 0.8088], ["S", "4i", 0.347, 0, 0.9646], ["S", "8j", 0.15, 0.2532, 0.6228]], "relaxed_in": "r²SCAN+rVV10", "starting_structure": "a calculated one from the Open Quantum Materials Database"}, "values": {"infrared_active_lines": 18, "strongest_line_cm-1": 888, "its_intensity_km_per_mol": 1242, "total_intensity_km_per_mol": 3387, "highest_polar_longitudinal_frequency_cm-1": 917, "lines": [{"frequency_cm-1": 26, "symmetry": "Bg", "relative_intensity": null, "raman_active": true, "kinetic_energy": "Bi 81%"}, {"frequency_cm-1": 51, "symmetry": "Au (∥ b)", "relative_intensity": 3, "raman_active": false, "kinetic_energy": "Ca 48%, Bi 34%, S 17%"}, {"frequency_cm-1": 59, "symmetry": "Ag", "relative_intensity": null, "raman_active": true, "kinetic_energy": "Bi 82%"}, {"frequency_cm-1": 63, "symmetry": "Bg", "relative_intensity": null, "raman_active": true, "kinetic_energy": "Ca 44%, S 40%"}, {"frequency_cm-1": 67, "symmetry": "Au (∥ b)", "relative_intensity": 55, "raman_active": false, "kinetic_energy": "S 55%, Ca 38%"}, {"frequency_cm-1": 71, "symmetry": "Ag", "relative_intensity": null, "raman_active": true, "kinetic_energy": "Bi 70%, S 19%"}, {"frequency_cm-1": 81, "symmetry": "Bu (⊥ b)", "relative_intensity": 3, "raman_active": false, "kinetic_energy": "Bi 37%, S 34%, Ca 25%"}, {"frequency_cm-1": 86, "symmetry": "Bg", "relative_intensity": null, "raman_active": true, "kinetic_energy": "S 62%, Ca 35%"}, {"frequency_cm-1": 102, "symmetry": "Ag", "relative_intensity": null, "raman_active": true, "kinetic_energy": "S 49%, Ca 31%, Bi 20%"}, {"frequency_cm-1": 121, "symmetry": "Bg", "relative_intensity": null, "raman_active": true, "kinetic_energy": "S 88%", "motion": "turns BS₃ groups"}, {"frequency_cm-1": 129, "symmetry": "Au (∥ b)", "relative_intensity": 0, "raman_active": false, "kinetic_energy": "S 98%"}, {"frequency_cm-1": 134, "symmetry": "Bu (⊥ b)", "relative_intensity": 0, "raman_active": false, "kinetic_energy": "S 64%, Ca 18%, Bi 16%"}, {"frequency_cm-1": 146, "symmetry": "Bu (⊥ b)", "relative_intensity": 5, "raman_active": false, "kinetic_energy": "S 66%, Bi 23%"}, {"frequency_cm-1": 154, "symmetry": "Ag", "relative_intensity": null, "raman_active": true, "kinetic_energy": "S 81%", "motion": "shifts BS₃ groups"}, {"frequency_cm-1": 160, "symmetry": "Ag", "relative_intensity": null, "raman_active": true, "kinetic_energy": "S 48%, Ca 30%"}, {"frequency_cm-1": 162, "symmetry": "Bg", "relative_intensity": null, "raman_active": true, "kinetic_energy": "S 98%"}, {"frequency_cm-1": 166, "symmetry": "Au (∥ b)", "relative_intensity": 0, "raman_active": false, "kinetic_energy": "S 97%", "motion": "turns BS₃ groups"}, {"frequency_cm-1": 171, "symmetry": "Bu (⊥ b)", "relative_intensity": 10, "raman_active": false, "kinetic_energy": "S 61%, Ca 28%"}, {"frequency_cm-1": 184, "symmetry": "Ag", "relative_intensity": null, "raman_active": true, "kinetic_energy": "S 63%, Ca 33%"}, {"frequency_cm-1": 196, "symmetry": "Ag", "relative_intensity": null, "raman_active": true, "kinetic_energy": "Ca 49%, S 49%"}, {"frequency_cm-1": 201, "symmetry": "Bu (⊥ b)", "relative_intensity": 9, "raman_active": false, "kinetic_energy": "Ca 52%, S 44%"}, {"frequency_cm-1": 211, "symmetry": "Au (∥ b)", "relative_intensity": 9, "raman_active": false, "kinetic_energy": "S 93%", "motion": "turns BS₃ groups"}, {"frequency_cm-1": 212, "symmetry": "Bg", "relative_intensity": null, "raman_active": true, "kinetic_energy": "S 92%", "motion": "turns BS₃ groups"}, {"frequency_cm-1": 240, "symmetry": "Bu (⊥ b)", "relative_intensity": 28, "raman_active": false, "kinetic_energy": "S 51%, Ca 48%"}, {"frequency_cm-1": 252, "symmetry": "Ag", "relative_intensity": null, "raman_active": true, "kinetic_energy": "S 65%, Ca 34%"}, {"frequency_cm-1": 259, "symmetry": "Au (∥ b)", "relative_intensity": 7, "raman_active": false, "kinetic_energy": "S 92%", "motion": "bends BS₃ groups"}, {"frequency_cm-1": 261, "symmetry": "Bg", "relative_intensity": null, "raman_active": true, "kinetic_energy": "S 94%", "motion": "bends BS₃ groups"}, {"frequency_cm-1": 299, "symmetry": "Ag", "relative_intensity": null, "raman_active": true, "kinetic_energy": "S 90%", "motion": "stretches Bi–S"}, {"frequency_cm-1": 305, "symmetry": "Bu (⊥ b)", "relative_intensity": 15, "raman_active": false, "kinetic_energy": "S 91%", "motion": "stretches Bi–S"}, {"frequency_cm-1": 330, "symmetry": "Bu (⊥ b)", "relative_intensity": 0, "raman_active": false, "kinetic_energy": "S 92%", "motion": "bends BS₃ groups"}, {"frequency_cm-1": 333, "symmetry": "Ag", "relative_intensity": null, "raman_active": true, "kinetic_energy": "S 93%", "motion": "bends BS₃ groups"}, {"frequency_cm-1": 419, "symmetry": "Bu (⊥ b)", "relative_intensity": 2, "raman_active": false, "kinetic_energy": "B 86%", "motion": "bends BS₃ groups"}, {"frequency_cm-1": 435, "symmetry": "Ag", "relative_intensity": null, "raman_active": true, "kinetic_energy": "B 87%", "motion": "bends BS₃ groups"}, {"frequency_cm-1": 479, "symmetry": "Bu (⊥ b)", "relative_intensity": 2, "raman_active": false, "kinetic_energy": "S 100%", "motion": "stretches B–S symmetrically"}, {"frequency_cm-1": 484, "symmetry": "Ag", "relative_intensity": null, "raman_active": true, "kinetic_energy": "S 100%", "motion": "stretches B–S symmetrically"}, {"frequency_cm-1": 866, "symmetry": "Bu (⊥ b)", "relative_intensity": 23, "raman_active": false, "kinetic_energy": "B 83%, S 17%", "motion": "stretches B–S antisymmetrically"}, {"frequency_cm-1": 871, "symmetry": "Ag", "relative_intensity": null, "raman_active": true, "kinetic_energy": "B 82%, S 17%", "motion": "stretches B–S antisymmetrically"}, {"frequency_cm-1": 886, "symmetry": "Bg", "relative_intensity": null, "raman_active": true, "kinetic_energy": "B 85%", "motion": "stretches B–S antisymmetrically"}, {"frequency_cm-1": 888, "symmetry": "Au (∥ b)", "relative_intensity": 100, "raman_active": false, "kinetic_energy": "B 86%", "motion": "stretches B–S antisymmetrically"}]}, "ground_state": {"method": "r²SCAN+rVV10", "program": "dft", "energy_above_hull_meV_per_atom": 57, "magnetic_order": "none"}, "notes_on_the_results": {"notes": ["The Born charges, as means over directions and each element's atoms, are 2.46 for Ca, 3.76 for Bi, 1.55 for B and −1.94 for S. A line's dipole needn't follow from the mean Born charges, since their principal values run from 1.86 to 3.11 for Ca, from 2.23 to 5.27 for Bi, from 0.11 to 3.26 for B and from −3.29 to −0.97 for S.", "The remaining notes are on the crystal's structure and ground state.", "Spin–orbit coupling narrows the gap in r²SCAN+rVV10 little, if at all. In our tests on such compounds of Pb, Bi or Po, that gap was typically 20 to 30% narrower than HSE06's, which may itself be too wide."]}, "run_times": {"this_property": ["r²SCAN+rVV10 finite-difference Γ-point phonons with their ground state (14 atoms, 50 k-points): 2.8 min on 16 vCPUs (Intel Xeon).", "r²SCAN DFPT permittivity and Born charges with their ground state (14 atoms, 50 k-points, further k-points of its own for the field's response): 25 s on 16 vCPUs (AMD EPYC).", "Together these used 51 vCPU-minutes."]}}